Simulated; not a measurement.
{"formula": "Rb2BaSnO4", "space_group": "I-4", "property": "relaxed structure and formation energy", "method": {"name": "r²SCAN", "program": "dft", "known_error": "On oxides and halides in our tests, it missed measured formation enthalpies by 0.07 eV per atom and volumes by 1% on average. Its competing phases and elements may have used any of our builds. Put on one zero, their energies agreed within 0.13 meV per atom in nine of ten, but about one magnetic run in fifty ended in another state."}, "notes": ["A learned potential took the relaxation's first steps, and DFT finished it. No distortion of lower symmetry was looked for, except any that an order of spins or orbitals brings, so the crystal may be unstable against one.", "The values with spin–orbit coupling rest on a further run, with no atom moved. All the others leave it out.", "The hull is built from a list of measured and predicted phases of these elements, in the same method. Most of those were relaxed by a learned potential and then loosely by DFT, which in a few left the potential's cell as it was.", "A label such as Rb1 counts that element's sites, in the structure's order.", "The formation energy is relative to bcc Rb, bcc Ba, grey Sn and O₂ molecules.", "Our list of phases has no other structure of this formula, so none was compared.", "The gap in r²SCAN is typically 20 to 30% too narrow, by our tests."], "structure": {"cell": {"a": 6.432, "c": 8.854}, "sites": [["Rb", "2a", 0, 0, 0], ["Rb", "2c", 0, 0.5, 0.25], ["Ba", "2b", 0, 0, 0.5], ["Sn", "2d", 0, 0.5, 0.75], ["O", "8g", 0.1706, 0.2978, 0.6378]], "relaxed_in": "r²SCAN", "before_relaxation": {"source": "a calculated one from the Alexandria database", "space_group": "I-4", "cell": {"a": 6.32, "c": 9.811}, "sites": [["Rb", "2a", 0, 0, 0], ["Rb", "2c", 0, 0.5, 0.25], ["Ba", "2b", 0, 0, 0.5], ["Sn", "2d", 0, 0.5, 0.75], ["O", "8g", 0.17, 0.2946, 0.6407]]}}, "values": {"formation_energy_eV_per_atom": -1.965, "energy_above_hull_meV_per_atom": 90, "cohesive_energy_eV_per_atom": 4.23, "band_gap_eV": 2.96, "gap_is_direct": false, "least_direct_gap_eV": 3.06, "density_g_per_cm3": 4.45, "volume_Å3_per_atom": 22.89, "magnetic_order": "none", "formation_energy_with_spin_orbit_eV_per_atom": -1.963, "band_gap_with_spin_orbit_eV": 2.94, "least_direct_gap_with_spin_orbit_eV": 3.03, "dimensions_of_bonding": 3, "is_polar": false, "nearest_neighbours_Å": {"Sn–O": 1.97, "Ba–O": 2.52, "Rb–O": 2.77}, "neighbours": {"Rb1": "4 O at 2.77 Å [RbO₄, with angles of 101 and 128°]", "Rb2": "4 O at 3.02 Å [RbO₄, with angles of 96 and 142°]", "Ba": "4 O at 2.52 Å [BaO₄ tetrahedron, angles 104 to 122°]", "Sn": "4 O at 1.97 Å [SnO₄ tetrahedron, angles 105 to 119°]", "O": "1 Sn at 1.97 Å, 1 Ba at 2.52 Å and 2 Rb at 2.77 and 3.02 Å"}, "shortest_distances_of_other_pairs_Å": {"Rb–Rb": 3.9, "Rb–Ba": 3.9, "Rb–Sn": 3.9, "Ba–Sn": 3.9}, "lowest_mixture_of_other_formulas": [{"formula": "Rb4SnO4", "space_group": "P-1", "share_of_atoms": 0.562, "formation_energy_eV_per_atom": -1.623, "structure_is_from": "the Materials Project"}, {"formula": "Ba2SnO4", "space_group": "I4/mmm", "share_of_atoms": 0.438, "formation_energy_eV_per_atom": -2.612, "structure_is_from": "the Materials Project"}], "energy_above_that_mixture_meV_per_atom": 90}, "notes_on_the_results": {"notes": ["Through its 4 O, Ba shares corners with 4 Sn. Through its 4 O, Sn shares corners with 4 Ba. That count leaves out Rb.", "No moments survive from a start with parallel spins.", "The band gap is indirect, from a point near k = (0.56, 0, 0) to Γ. The least direct gap lies at Γ. Here k is in the reciprocal axes of the conventional cell."]}, "run_times": {"relaxation_and_ground_state": ["The learned potential PET-MAD, first guess at the structure, which DFT may not use (8 atoms): 15 s on 4 vCPUs (AMD EPYC).", "r²SCAN single point, 3 runs (8 atoms): from 6 s (3×3×3 k-mesh) to 19 s (192 k-points) on 4 vCPUs (Intel Xeon), summing to 43 s.", "r²SCAN relaxation (8 atoms, 4×4×4 k-mesh, 6 steps): 17 s on 4 vCPUs (Intel Xeon).", "r²SCAN single point with band energies, 2 runs (8 atoms, 4×4×4 k-mesh): 10 s (bands at 13 k-points) and 14 s (bands at 76 k-points) on 4 vCPUs (Intel Xeon).", "r²SCAN+SOC single point with band energies (8 atoms, 3×3×3 k-mesh, bands at 11 k-points): 19 s on 4 vCPUs (Intel Xeon).", "Together these used 7.9 vCPU-minutes."]}}